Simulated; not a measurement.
{"material": "amorphous SiO₂/largely crystalline HfO₂ with an oxide layer of 75% Ta and 25% P", "family": "dipole layers between amorphous silica and largely crystalline hafnia", "design": {"dopant": "Ta", "codopant": "P", "share": 25}, "added_cations_1e14_per_cm2": {"P": 1.81, "Ta": 5.44}, "method": "Learned potentials made this structure. NEP89 quenched the two films, and PET-MAD relaxed them, and then, with every mass set to 25 u, melted the middle of the stack at 5000 K, held it at 3200 K for 4.5 ps, cooled it to 1400 K in 9 ps and then to 100 K, and relaxed it. r²SCAN at 500 eV (PAW, Γ point, dipole correction) then relaxed it for up to 12 steps, towards 0.12 eV/Å. Atoms tagged 0 stayed where the potentials put them, and those tagged 2 moved as one body. The undoped stacks' and crystalline oxides' values were calculated beforehand in the DFT code, with the same PAW files. A threshold shift is the vacuum step of a blank, which is the same stack with a layer of HfO₂, less this stack's. In trials with P alone, no chain of bonds joined the silica to the hafnia in 3 of 16 cells. The shift of such a cell is that of two separate faces with the oxide between them, and not of a bonded gate stack.", "check_against_measurements": "This method missed its check: for six elements, differences between mean shifts were 0.32 V off, where 0.25 was allowed and predicting no change gives 0.44. That supports a large change's direction, and not its size. The other quantities are unchecked.", "limits": "There is no silicon channel, gate metal or fixed charge, and the layer was put at the interface by hand. The potentials have no explicit long-range electrostatics. PET-MAD's energies favour large dipoles more than r²SCAN's do, so it probably exaggerates differences between layers. The slab's free faces can set its gap. The melt's height is fixed by an assumed volume for each oxide, which the added thickness mostly repeats.", "note": "This is one small glass. Its step scatters from glass to glass by 0.6 to 1.2 V, depending on the layer, so only the mean of many is a prediction. A state's shares are as the DFT code divides it among the atoms, and another division would give other shares.", "zero_of_the_shifts": "The blank only adds HfO₂ to HfO₂, which should shift nothing, yet its vacuum step lies 0.26 ± 0.05 V from that of the stack with no layer, for an unknown cause. So the zero of these shifts is unsure by about that much, and those from the blank were mostly more negative than the measured ones. This layer's mean shift is negative from the blank and positive from the stack with no layer, so the calculation doesn't show which way it moves a threshold.", "threshold_shift_of_all_cells_V": {"mean": -0.209, "standard_error": 0.077, "cells": 125, "mean_from_the_stack_with_no_layer": 0.042}, "r2SCAN": {"vacuum_step_hafnia_less_silica_eV": 0.079, "slab_gap_eV": 3.684, "highest_filled_state_shares": {"O": 0.95, "Si": 0.0, "Hf": 0.05, "Ta": 0.0, "P": 0.0}, "lowest_empty_state_shares": {"O": 0.37, "Si": 0.04, "Hf": 0.02, "Ta": 0.57, "P": 0.0}, "threshold_shift_V": -1.908, "largest_force_left_eV_per_angstrom": 0.072, "dopants": {"P": {"effective_coordination_number": 3.97, "oxygen_bond_angstrom": 1.538, "share_of_its_oxygens_on_Si": 0.12, "share_of_its_oxygens_on_Hf": 0.62}, "Ta": {"effective_coordination_number": 5.07, "oxygen_bond_angstrom": 1.937, "share_of_its_oxygens_on_Si": 0.29, "share_of_its_oxygens_on_Hf": 0.5}}, "Si_O_Si_bridges": 43, "oxygens_on_one_Si": 10, "O_O_bonds": 0}, "structure_from_the_learned_potentials": {"cell_angstrom": [10.5, 10.5, 30.0], "elements": "O O Si O O Si O O O O Si Si O Si O O Si Si Si O Si O O O Si Si O O O O Si Si O O O O Si O O O O O Si O Si Si O Si O O O O Si O O O O O O O O Si O Si Si Si O O Si O O O O O Hf O O O O O O Hf Hf Hf Hf O Hf Hf O O O O O O O Hf O Hf O O O O O O Hf O Hf Hf O O Hf O Hf O O O O O Hf Hf Hf O O Hf O O O Hf O O O Hf Hf O O Hf O O O O Hf Hf O O O Ta O P O O Ta Ta O O O O O O O O O O O O P O Ta Ta O O O Ta", "tags": "1001110011011110011100101001010001101000000101000011000101100111111101012112212121111221111122222121122112221122212211111111222211122122121122221111111111111111111111111111", "positions_angstrom": [[6.585, 4.454, 11.109], [4.109, 6.675, 7.398], [1.584, 4.051, 7.922], [0.033, 9.247, 12.929], [4.639, 6.305, 11.059], [9.736, 2.79, 10.974], [2.352, 7.379, 5.645], [8.678, 5.124, 7.539], [2.675, 2.082, 9.965], [8.964, 3.361, 9.64], [1.629, 8.667, 6.366], [7.294, 3.913, 12.456], [2.472, 9.925, 12.052], [1.018, 9.562, 8.953], [7.572, 9.632, 13.278], [1.655, 8.47, 7.992], [7.398, 9.168, 8.455], [4.002, 10.486, 11.911], [9.456, 10.371, 10.014], [5.832, 0.631, 14.571], [3.836, 0.393, 6.223], [2.869, 3.189, 7.454], [9.521, 0.798, 14.474], [0.127, 3.354, 7.757], [2.384, 3.576, 10.611], [7.943, 5.652, 6.175], [7.91, 9.407, 5.355], [10.242, 10.498, 8.562], [6.96, 10.434, 7.534], [0.23, 9.196, 10.44], [5.672, 6.67, 7.818], [6.789, 10.482, 5.914], [5.194, 10.15, 5.673], [2.288, 10.256, 9.485], [4.994, 9.441, 12.622], [5.534, 3.272, 6.58], [1.174, 8.986, 11.901], [0.074, 8.82, 5.878], [6.182, 8.06, 8.514], [6.534, 6.389, 6.487], [7.602, 4.289, 5.302], [2.514, 9.981, 5.972], [3.943, 3.288, 6.224], [4.528, 0.244, 10.395], [9.007, 8.393, 6.08], [6.074, 9.617, 13.832], [3.984, 0.674, 7.829], [2.973, 6.073, 6.392], [8.116, 2.613, 7.205], [3.692, 1.853, 5.47], [2.541, 4.559, 12.039], [1.795, 4.546, 9.442], [9.042, 3.619, 8.053], [3.614, 4.779, 5.57], [7.008, 1.477, 5.269], [4.222, 2.789, 14.774], [8.846, 6.849, 5.528], [0.783, 3.081, 11.177], [8.756, 3.287, 12.161], [8.65, 8.45, 7.679], [5.913, 5.393, 8.786], [3.45, 0.845, 9.34], [9.518, 1.134, 10.935], [2.838, 2.858, 15.62], [5.148, 1.949, 13.799], [5.306, 4.957, 10.265], [0.277, 5.653, 14.614], [4.122, 3.907, 10.28], [7.038, 2.917, 6.039], [8.014, 9.676, 9.874], [1.665, 5.462, 7.144], [4.128, 1.393, 12.675], [0.456, 5.986, 24.724], [7.751, 6.191, 16.22], [2.941, 4.081, 20.453], [8.096, 7.727, 22.716], [5.376, 0.732, 22.911], [2.608, 9.557, 15.843], [8.14, 2.475, 24.67], [4.165, 9.579, 21.033], [0.45, 2.486, 24.729], [7.012, 0.676, 16.845], [2.886, 7.853, 20.531], [6.644, 7.818, 16.719], [10.225, 5.953, 19.33], [0.449, 9.488, 24.731], [6.848, 4.226, 24.297], [7.712, 7.598, 20.597], [9.234, 9.462, 21.128], [3.994, 3.432, 18.763], [6.585, 7.937, 18.768], [1.125, 7.33, 19.838], [8.096, 4.224, 22.712], [8.14, 9.472, 24.676], [5.375, 4.231, 22.907], [1.598, 7.737, 24.302], [0.126, 0.734, 22.913], [2.907, 0.76, 20.662], [2.846, 7.743, 22.715], [3.932, 2.475, 21.184], [9.005, 4.209, 19.106], [8.096, 0.723, 22.717], [5.375, 7.735, 22.909], [9.361, 2.492, 21.049], [3.696, 7.803, 15.647], [0.123, 7.736, 22.915], [4.26, 2.482, 23.196], [6.846, 7.727, 24.3], [8.671, 1.746, 16.872], [6.727, 5.866, 20.573], [1.596, 0.736, 24.305], [8.145, 5.971, 24.67], [9.511, 2.481, 23.199], [3.162, 1.896, 16.951], [5.699, 2.48, 24.724], [2.892, 9.488, 24.675], [1.166, 9.219, 17.872], [1.679, 2.096, 19.898], [7.734, 4.146, 20.672], [0.009, 9.268, 19.544], [10.421, 2.667, 19.088], [7.934, 9.472, 15.986], [7.063, 0.321, 18.774], [8.039, 0.79, 20.559], [2.847, 4.234, 22.711], [2.897, 5.986, 24.666], [2.894, 2.49, 24.673], [9.513, 5.98, 23.198], [5.549, 9.653, 17.211], [3.933, 8.337, 18.931], [1.627, 9.679, 20.656], [9.509, 9.483, 23.202], [6.845, 0.726, 24.302], [6.832, 2.412, 20.528], [5.703, 5.98, 24.721], [4.264, 5.983, 23.193], [9.232, 5.999, 21.115], [0.125, 4.231, 22.913], [3.621, 5.943, 20.908], [9.741, 0.691, 19.233], [1.601, 4.234, 24.3], [4.259, 9.484, 23.2], [5.698, 9.48, 24.728], [2.846, 0.74, 22.718], [7.508, 5.176, 13.443], [5.461, 9.462, 19.195], [4.213, 0.87, 18.96], [1.201, 9.766, 16.457], [9.144, 7.758, 19.136], [1.738, 7.484, 11.616], [3.113, 6.297, 12.156], [9.186, 9.383, 14.374], [2.786, 4.36, 16.163], [3.495, 6.809, 13.848], [6.688, 9.441, 20.757], [2.129, 6.871, 16.381], [0.178, 8.983, 15.609], [10.285, 5.946, 17.344], [8.915, 7.468, 14.175], [9.193, 3.743, 15.057], [5.656, 8.452, 14.858], [1.463, 2.537, 14.851], [1.119, 4.506, 19.737], [0.426, 3.326, 17.192], [4.28, 2.139, 18.006], [5.616, 2.154, 17.285], [8.764, 5.671, 14.771], [1.126, 5.336, 16.227], [6.343, 2.811, 13.172], [0.773, 0.712, 16.539], [4.958, 6.858, 16.717], [10.119, 2.205, 15.662]]}, "structure_after_r2SCAN": {"cell_angstrom": [10.5, 10.5, 30.0], "elements": "O O Si O O Si O O O O Si Si O Si O O Si Si Si O Si O O O Si Si O O O O Si Si O O O O Si O O O O O Si O Si Si O Si O O O O Si O O O O O O O O Si O Si Si Si O O Si O O O O O Hf O O O O O O Hf Hf Hf Hf O Hf Hf O O O O O O O Hf O Hf O O O O O O Hf O Hf Hf O O Hf O Hf O O O O O Hf Hf Hf O O Hf O O O Hf O O O Hf Hf O O Hf O O O O Hf Hf O O O Ta O P O O Ta Ta O O O O O O O O O O O O P O Ta Ta O O O Ta", "tags": "1001110011011110011100101001010001101000000101000011000101100111111101012112212121111221111122222121122112221122212211111111222211122122121122221111111111111111111111111111", "positions_angstrom": [[6.605, 4.517, 11.199], [4.109, 6.675, 7.398], [1.584, 4.051, 7.922], [0.161, 9.311, 13.03], [4.638, 6.293, 11.058], [9.75, 2.788, 10.968], [2.352, 7.379, 5.645], [8.678, 5.124, 7.539], [2.69, 2.047, 9.966], [8.963, 3.361, 9.636], [1.629, 8.667, 6.366], [7.365, 3.961, 12.528], [2.61, 9.97, 12.122], [1.101, 9.553, 9.017], [7.748, 9.582, 13.466], [1.655, 8.47, 7.992], [7.398, 9.168, 8.455], [4.15, 10.53, 12.005], [9.51, 10.351, 10.045], [5.991, 0.642, 14.638], [3.836, 0.393, 6.223], [2.869, 3.189, 7.454], [9.746, 0.753, 14.736], [0.127, 3.354, 7.757], [2.425, 3.56, 10.605], [7.943, 5.652, 6.175], [7.91, 9.407, 5.355], [10.332, 10.491, 8.611], [6.96, 10.434, 7.534], [0.315, 9.225, 10.517], [5.672, 6.67, 7.818], [6.789, 10.482, 5.914], [5.194, 10.15, 5.673], [2.428, 10.149, 9.54], [5.169, 9.489, 12.698], [5.534, 3.272, 6.58], [1.293, 9.042, 12.001], [0.074, 8.82, 5.878], [6.182, 8.06, 8.514], [6.534, 6.389, 6.487], [7.602, 4.289, 5.302], [2.514, 9.981, 5.972], [3.943, 3.288, 6.224], [4.622, 0.303, 10.46], [9.007, 8.393, 6.08], [6.223, 9.629, 13.957], [3.984, 0.674, 7.829], [2.973, 6.073, 6.392], [8.116, 2.613, 7.205], [3.692, 1.853, 5.47], [2.596, 4.53, 12.027], [1.832, 4.536, 9.435], [9.042, 3.619, 8.053], [3.614, 4.779, 5.57], [7.008, 1.477, 5.269], [4.405, 2.765, 14.976], [8.846, 6.849, 5.528], [0.8, 3.075, 11.146], [8.795, 3.298, 12.16], [8.65, 8.45, 7.679], [5.913, 5.393, 8.786], [3.518, 0.818, 9.383], [9.523, 1.136, 10.933], [3.107, 2.848, 15.945], [5.284, 1.957, 13.929], [5.336, 4.957, 10.292], [0.462, 5.552, 14.843], [4.176, 3.87, 10.248], [7.038, 2.917, 6.039], [8.065, 9.662, 9.86], [1.665, 5.462, 7.144], [4.255, 1.43, 12.787], [0.833, 5.911, 25.052], [7.986, 6.159, 16.374], [3.332, 4.003, 20.772], [8.473, 7.652, 23.043], [5.753, 0.657, 23.238], [2.857, 9.433, 16.031], [8.517, 2.401, 24.997], [4.561, 9.514, 21.338], [0.828, 2.411, 25.057], [7.33, 0.598, 17.19], [3.264, 7.776, 20.86], [6.853, 7.779, 16.941], [10.617, 5.88, 19.656], [0.826, 9.414, 25.058], [7.225, 4.152, 24.624], [8.101, 7.51, 20.913], [9.631, 9.393, 21.437], [4.343, 3.34, 19.049], [6.954, 7.851, 19.0], [1.513, 7.274, 20.129], [8.473, 4.15, 23.039], [8.517, 9.398, 25.003], [5.752, 4.157, 23.234], [1.975, 7.662, 24.629], [0.502, 0.659, 23.241], [3.305, 0.699, 20.985], [3.223, 7.668, 23.042], [4.33, 2.405, 21.503], [9.397, 4.145, 19.445], [8.473, 0.649, 23.045], [5.752, 7.66, 23.236], [9.749, 2.417, 21.371], [3.894, 7.677, 15.729], [0.5, 7.662, 23.242], [4.637, 2.408, 23.524], [7.224, 7.653, 24.628], [8.979, 1.668, 17.176], [7.108, 5.792, 20.887], [1.973, 0.662, 24.632], [8.522, 5.896, 24.998], [9.888, 2.406, 23.526], [3.473, 1.83, 17.225], [6.076, 2.405, 25.052], [3.268, 9.413, 25.002], [1.362, 9.129, 18.042], [2.073, 2.032, 20.229], [8.123, 4.074, 21.001], [0.391, 9.189, 19.834], [10.806, 2.606, 19.432], [8.17, 9.406, 16.187], [7.429, 0.243, 19.095], [8.434, 0.717, 20.878], [3.224, 4.16, 23.038], [3.274, 5.912, 24.993], [3.271, 2.415, 25.0], [9.89, 5.906, 23.526], [5.879, 9.597, 17.515], [4.325, 8.208, 19.261], [2.032, 9.614, 20.903], [9.886, 9.409, 23.529], [7.222, 0.652, 24.629], [7.234, 2.333, 20.845], [6.08, 5.906, 25.048], [4.64, 5.909, 23.52], [9.621, 5.929, 21.437], [0.502, 4.157, 23.24], [3.987, 5.865, 21.233], [10.12, 0.63, 19.542], [1.978, 4.16, 24.627], [4.636, 9.409, 23.527], [6.075, 9.405, 25.055], [3.223, 0.666, 23.045], [7.703, 5.17, 13.545], [5.828, 9.353, 19.513], [4.549, 0.787, 19.233], [1.443, 9.68, 16.626], [9.522, 7.676, 19.459], [1.84, 7.533, 11.724], [3.166, 6.268, 12.22], [9.369, 9.343, 14.566], [3.085, 4.323, 16.564], [3.687, 6.693, 13.901], [7.07, 9.328, 21.054], [2.34, 6.762, 16.452], [0.418, 8.94, 15.741], [10.65, 5.872, 17.659], [9.177, 7.418, 14.347], [9.373, 3.676, 15.308], [5.805, 8.489, 15.017], [1.695, 2.658, 15.17], [1.506, 4.432, 20.055], [0.676, 3.231, 17.487], [4.601, 2.053, 18.281], [5.929, 2.06, 17.536], [8.962, 5.609, 14.916], [1.346, 5.197, 16.45], [6.419, 2.876, 13.264], [1.088, 0.648, 16.679], [5.17, 6.835, 16.872], [10.346, 2.156, 15.929]]}, "run_times": ["melt and quench of 2 cells with the learned potential PET-MAD, 64 runs (172 atoms): 3,131 to 8,071 s each on 4 vCPUs (AMD EPYC).", "r²SCAN relaxation, 128 runs (172 atoms): 114 to 1,486 s each on 16 vCPUs (AMD EPYC, Intel Xeon).", "HSE06 single point, 4 runs (172 atoms): 612 to 1,026 s each on 16 vCPUs (AMD EPYC, Intel Xeon)."]}